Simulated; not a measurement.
{"formula": "CoP4O11", "space_group": "P2_1/c", "property": "orbital make-up of the electronic states", "method": {"name": "r²SCAN+U (U = 2.3 eV on Co), with Löwdin's projections of the states", "program": "our DFT code", "known_error": "In our tests on eleven compounds of Cr to Ni, VASP's U, which acts on other orbitals than our DFT code's, gave the d states 1 to 9 points more of the valence edge, in one made the lowest empty state another band's, and moved the d states' centre up by up to 0.4 eV and the anion's p down by up to 0.6 in the five where those were compared, while another choice of orbitals often changes a share by 10 to 60% of itself."}, "notes": ["Our DFT code projects the states on free atoms' orbitals, made orthogonal by Löwdin's method, and our own script averages over energy, so counts and shares are approximate.", "A shell's centre is the mean energy of the middle 80% of its filled states, over all its element's atoms, and its marks are the means around their 10% and 90% points. Its count includes its share of the bonds, so a formally empty shell has one too.", "Energies are from the valence-band top, and states are counted down to −12 eV. A shell may have gaps between its marks, so its centre is a mean and needn't be a level. Weight in a distant band can pull a mark far out, and the centre too.", "The U lowers the filled states of the shell that it acts on and raises the empty ones, so these figures depend on its size.", "The shares of the highest filled and the lowest empty state are means over any states that are degenerate with them. Those within 0.3 eV can differ, since a flatter band nearby can outweigh that state.", "The rest of the states lies in shells that aren't named, such as most elements' outer s, or in no orbital, as between the atoms. Most metals' empty p shells aren't projected on, so their neighbours' counts and shares take in part of that weight.", "The remaining notes are on the crystal's structure and ground state.", "A crystal with this formula and space group has been made, but this one began from another, predicted structure, and needn't have the same arrangement of atoms.", "In our tests on oxides, the gap in r²SCAN with a U missed measured ones by 0.5 eV on average, and was about as often too wide as too narrow.", "r²SCAN+U can choose the wrong magnetic order, or give one to a crystal that really has none."], "caution": "Some of these results are doubtful; see the notes after them.", "structure": {"cell": {"a": 8.134, "b": 12.372, "c": 11.05, "beta": 130.53}, "sites": [["Co", "4e", 0.0101, 0.0334, 0.2375], ["P", "4e", 0.0004, 0.211, 0.6031], ["P", "4e", 0.3386, 0.503, 0.6559], ["P", "4e", 0.352, 0.1495, 0.598], ["P", "4e", 0.3512, 0.6674, 0.2347], ["O", "4e", -0.0001, 0.1014, 0.6542], ["O", "4e", 0.0409, 0.1916, 0.1945], ["O", "4e", 0.1653, 0.2159, 0.5668], ["O", "4e", 0.2051, 0.532, 0.6978], ["O", "4e", 0.2252, 0.7338, 0.0768], ["O", "4e", 0.2203, 0.6022, 0.2532], ["O", "4e", 0.2534, 0.0132, 0.992], ["O", "4e", 0.2929, 0.0774, 0.4709], ["O", "4e", 0.468, 0.093, 0.7628], ["O", "4e", 0.4787, 0.1035, 0.2609], ["O", "4e", 0.4854, 0.742, 0.868]], "relaxed_in": "r²SCAN+U (U = 2.3 eV on Co)", "starting_structure": "a calculated one from the Alexandria database"}, "values": {"filled_shells": {"Co 3d": {"electrons_per_atom": 7.1, "centre_eV": -2.04, "lower_mark_eV": -5.2, "upper_mark_eV": 0.0}, "P 3p": {"electrons_per_atom": 1.1, "centre_eV": -6.87, "lower_mark_eV": -10.5, "upper_mark_eV": -2.6}, "O 2p": {"electrons_per_atom": 4.9, "centre_eV": -4.25, "lower_mark_eV": -8.3, "upper_mark_eV": -1.7}}, "shares_within_0.3_eV_of_the_valence_band_top_percent": {"Co 3d": 83, "O 2p": 15, "P 3p": 1, "the rest": 1}, "shares_within_0.3_eV_of_the_conduction_band_bottom_percent": {"Co 3d": 95, "O 2p": 2, "P 3p": 1, "the rest": 2}, "shares_of_the_highest_filled_state_percent": {"Co 3d": 81, "O 2p": 16, "P 3p": 1, "the rest": 1}, "shares_of_the_lowest_empty_state_percent": {"Co 3d": 95, "O 2p": 2, "P 3p": 1, "the rest": 2}}, "ground_state": {"method": "r²SCAN+U", "program": "our DFT code", "energy_above_hull_meV_per_atom": 0, "magnetic_order": "antiferromagnetic", "kind_of_order_is_decided_in_this_method": false}, "notes_on_the_results": {"notes": ["What a shell has below the lowest energy that is counted, as in the 2s bands of N, O and F, is left out, so its count can be short. That limit may run through a band here, so the marks and centres of P 3p may depend on it.", "The remaining notes are on the crystal's structure and ground state.", "The magnetic order is undecided, since the lowest states are too close to rank with confidence.", "The electrons with a U may settle in several states, and this is the lowest that a search found in this cell."]}, "run_times": {"this_property": ["Our DFT code, r²SCAN+U single point with density of states (64 atoms, 3×3×3 k-mesh, 245-point k-mesh for the density of states, spin-polarised): 21 min on 16 vCPUs (Intel Xeon)."]}}